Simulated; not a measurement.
{"formula": "RaZrV2O8", "space_group": "P-3m1", "property": "spin–orbit splittings at the band edges", "method": {"name": "r²SCAN with spin–orbit coupling", "program": "dft", "known_error": "In our tests on 11 semiconductors with no atom heavier than tellurium, r²SCAN's split-off energies were typically 5% under the measured ones (in Carrier and Wei, arXiv:cond-mat/0403409), while its gaps are usually too narrow, and its spin splittings have had only one test against measurement (Sakano et al., arXiv:1205.3005)."}, "notes": ["The bands, and so the gap, were made self-consistent with spin–orbit coupling, with no atom moved.", "The crystal has an inversion, which with time reversal keeps every level twofold, so no band's spins are split.", "The remaining notes are on the crystal's structure and ground state.", "Nearly all the compounds of Ra from which the hull is built are copies of like elements' compounds, so a missing competing phase is likelier than usual.", "In our tests on thirteen oxides of pentavalent V, the gap in r²SCAN was from 13% narrower than the measured one to 30% wider, and more often wider."], "structure": {"cell": {"a": 5.641, "c": 7.527}, "sites": [["Ra", "1a", 0, 0, 0], ["Zr", "1b", 0, 0, 0.5], ["V", "2d", "1/3", "2/3", 0.2552], ["O", "2d", "1/3", "2/3", 0.0365], ["O", "6i", 0.1653, 0.8347, 0.3261]], "relaxed_in": "r²SCAN", "starting_structure": "a guess, made by putting other elements into another crystal's structure, with its cell estimated from like compounds, by learned potentials and a fit to DFT's volumes"}, "values": {"r²SCAN_gap_without_the_coupling_eV": 3.44, "r²SCAN_gap_with_the_coupling_eV": 3.43, "valence_top_at": "Γ", "conduction_bottom_at": "Γ", "valence_spin_splitting_meV": 0, "valence_spin_splitting_coefficient_α_eV_Å": 0, "conduction_spin_splitting_meV": 0, "conduction_spin_splitting_coefficient_α_eV_Å": 0}, "ground_state": {"method": "r²SCAN", "program": "dft", "energy_above_hull_meV_per_atom": 0, "magnetic_order": "none"}, "notes_on_the_results": {"notes": ["Without the coupling, neither edge is a threefold level that lies clear of the other bands, so no split-off energy is given."]}, "run_times": {"this_property": ["r²SCAN+SOC single point with band energies (12 atoms, 48 k-points, with a search for the band edges over many further k-points): 90 s on 16 vCPUs (Intel Xeon)."]}}